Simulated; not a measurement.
{"formula": "Cu3V(PO4)4", "space_group": "Pm", "property": "plasma frequency and Fermi velocity", "method": {"name": "r²SCAN", "program": "The DFT code and BoltzTraP2 26.3.1", "known_error": "In our tests on 28 metals, its plasma frequencies missed the measured ones by 13% in the median and were mostly too high, most of all in the magnets Fe and FeSn, at 1.7 and 2.6 times the measured."}, "notes": ["BoltzTraP2 interpolated the bands from 592 irreducible k-points. The sums over the Fermi surface are at 300 K, without spin–orbit coupling. The plasma frequency is Drude's, unscreened. All electrons are taken to have one mean free path λ, which isn't calculated. Correlations that make electrons heavier are left out.", "These are the figures of the magnetic order that is given, and can change much with that order.", "The remaining notes are on the crystal's structure and ground state.", "Without a U, r²SCAN can turn an insulating oxide or halide with moments into a metal.", "r²SCAN can give a metal moments that are too large, or that the real one lacks, and can choose the wrong order."], "caution": "Some of these results are doubtful; see the notes after them.", "values": {"plasma_frequency_eV": 0.74, "rms_fermi_velocity_1e5_m_per_s": 1.77, "resistivity_times_mean_free_path_1e-16_ohm_m2": 173, "lowest_plasma_frequency_eV": 0.02, "highest_plasma_frequency_eV": 1.07, "resistivity_times_mean_free_path_along_best_axis_1e-16_ohm_m2": 81.6, "resistivity_times_mean_free_path_along_worst_axis_1e-16_ohm_m2": null, "spin_polarisation_of_current_percent": -100}, "structure": {"cell": {"a": 4.777, "b": 5.793, "c": 9.631, "beta": 90.28}, "sites": [["Cu", "1a", 0, 0, 0], ["Cu", "1a", 0.3535, 0, 0.5101], ["Cu", "1b", 0.5217, 0.5, 0.9488], ["V", "1b", 0.8922, 0.5, 0.4469], ["P", "1a", 0.5469, 0, 0.8191], ["P", "1a", 0.862, 0, 0.3147], ["P", "1b", 0.0475, 0.5, 0.1255], ["P", "1b", 0.3153, 0.5, 0.6326], ["O", "1a", 0.1753, 0, 0.3375], ["O", "1a", 0.2326, 0, 0.8408], ["O", "1a", 0.5949, 0, 0.6618], ["O", "1a", 0.7713, 0, 0.1658], ["O", "1b", 0.0909, 0.5, 0.2926], ["O", "1b", 0.2865, 0.5, 0.7855], ["O", "1b", 0.6204, 0.5, 0.5841], ["O", "1b", 0.733, 0.5, 0.1138], ["O", "2c", 0.1996, 0.2895, 0.0671], ["O", "2c", 0.1494, 0.3024, 0.5565], ["O", "2c", 0.7057, 0.2052, 0.8889], ["O", "2c", 0.7284, 0.216, 0.3925]], "relaxed_in": "r²SCAN", "starting_structure": "a calculated one from the Materials Project"}, "ground_state": {"method": "r²SCAN", "program": "dft", "energy_above_hull_meV_per_atom": 86, "magnetic_order": "ferrimagnetic", "kind_of_order_is_decided_in_this_method": false}, "notes_on_the_results": {"notes": ["The plasma frequency is 1.07 eV along b, 0.71 along a and 0.02 along c, with a root mean square of 0.74.", "The resistivity times λ is 81.6 × 10⁻¹⁶ Ω m² along b, 198 along a and over 100000 along c, with a harmonic mean of 173. A product of over 999 isn't given as a value, since it is only rough, and the k-mesh's noise can make it far too low.", "The mean plasma frequency is 0.00 eV for the majority spin and 0.74 eV for the minority spin, which add in squares. In these sums the two spins have 0.00 and 0.07 states per eV and atom. With one relaxation time, the current's spin polarisation is 100%, in favour of the minority spin.", "A plasma frequency under 0.2 eV may be mostly the k-mesh's noise.", "In this method it has few carriers, whose number rests on a slight overlap of the bands, so these figures are only rough.", "The remaining notes are on the crystal's structure and ground state.", "The magnetic order is undecided, since the lowest states are too close to rank with confidence."]}, "run_times": {"this_property": ["r²SCAN single point with band energies, 6 runs (24 atoms, 384 k-points, spin-polarised): from 97 s (bands at 84 k-points) to 2.8 min (bands at 320 k-points) on 16 vCPUs (AMD EPYC), summing to 13 min.", "BoltzTraP2, band interpolation and Boltzmann transport, 3 runs (24 atoms, 5 bands): from 3 s (84 irreducible k-points) to 3 s (592 irreducible k-points) on 4 vCPUs (AMD EPYC), summing to 9 s.", "Together these used 3.6 vCPU-hours."]}}